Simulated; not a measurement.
{"formula": "HfRuIrGa", "space_group": "F-43m", "property": "phonon spectrum", "method": {"name": "harmonic phonons by finite displacements in r²SCAN", "program": "The DFT code for the forces and phonopy 4.13 for the interpolation, with our own scripts for the force constants and sums", "known_error": "In our tests on crystals that r²SCAN makes metals without moments, the entropy at 298 K was typically 2% from the measured one and at worst 13% too low (13 crystals), the highest optical frequency at Γ, without any longitudinal shift, typically 4% and at worst 14% (14), and the zone's boundary wasn't tested."}, "notes": ["The force constants are from frozen waves at 3 distinct wavevectors, on a superlattice that is at least 8 Å across.", "The electrons are smeared by 0.15 eV, which weakens any anomaly that comes from the Fermi surface.", "On a superlattice under 10 Å across the displacements may be off by 5% or more, since it has few of the long waves on which they rest.", "The sums over the modes are given whether or not the crystal survives to each temperature, and leave out anharmonicity, thermal expansion and the electrons' part.", "The k-points can move a metal's low modes far: in our tests a denser mesh raised one by half in one metal, and made a large imaginary one real in another.", "An instability that the Fermi surface causes between the calculated wavevectors could be missed, as could a weak one to a uniform strain.", "The Debye temperature is that of a Debye spectrum with the same mean frequency, and can lie far from the usual one, which rests on the sound waves.", "The dispersion's lines are in the reciprocal axes of the conventional cell, and run from Γ up to the wave that doubles the primitive cell. A point with * is interpolated, which is least sure for the lowest branches, and can make a real mode imaginary. On a superlattice under 10 Å across, a low mode with * can be off by half or more, as one was in our test of HfVGe.", "The values leave out spin–orbit coupling."], "caution": "Some of these results are doubtful; see the notes after them.", "values": {"has_imaginary_modes": false, "highest_frequency_cm-1": 236, "optical_frequencies_at_gamma_cm-1": [169, 169, 169, 177, 177, 177, 209, 209, 209], "frequencies_at_zone_boundary_cm-1": {"L": [92, 92, 141, 141, 141, 175, 179, 179, 182, 203, 203, 208], "X": [105, 105, 130, 141, 141, 145, 152, 152, 207, 216, 216, 236]}, "dispersion_cm-1": {"(ζ, 0, 0)": {"ζ = 0": [0, 0, 0, 169, 169, 169, 177, 177, 177, 209, 209, 209], "ζ = 1/4*": [38, 38, 69, 162, 162, 171, 175, 177, 177, 209, 210, 210], "ζ = 1/2*": [74, 74, 122, 146, 146, 157, 173, 173, 182, 212, 212, 217], "ζ = 3/4*": [100, 100, 134, 134, 135, 148, 164, 164, 197, 215, 215, 230], "ζ = 1": [105, 105, 130, 141, 141, 145, 152, 152, 207, 216, 216, 236]}, "(ζ, ζ, 0)": {"ζ = 0": [0, 0, 0, 169, 169, 169, 177, 177, 177, 209, 209, 209], "ζ = 1/4*": [53, 56, 92, 156, 160, 168, 172, 176, 182, 205, 210, 213], "ζ = 1/2*": [91, 97, 133, 140, 152, 163, 164, 176, 185, 208, 209, 214], "ζ = 3/4*": [103, 118, 130, 134, 143, 154, 155, 165, 206, 207, 214, 225], "ζ = 1": [105, 105, 130, 141, 141, 145, 152, 152, 207, 216, 216, 236]}, "(ζ, ζ, ζ)": {"ζ = 0": [0, 0, 0, 169, 169, 169, 177, 177, 177, 209, 209, 209], "ζ = 1/8*": [35, 35, 58, 164, 167, 167, 176, 176, 179, 208, 208, 212], "ζ = 1/4*": [64, 64, 108, 157, 158, 158, 177, 177, 181, 205, 205, 215], "ζ = 3/8*": [85, 85, 137, 146, 146, 163, 178, 178, 182, 203, 203, 212], "ζ = 1/2": [92, 92, 141, 141, 141, 175, 179, 179, 182, 203, 203, 208]}}, "density_of_states": {"bin_width_cm-1": 20, "percent_of_modes": [0, 0, 1, 2, 7, 8, 13, 17, 18, 7, 24, 3]}, "mean_frequency_cm-1": 160, "mean_frequency_by_element_cm-1": {"Hf": 150, "Ru": 185, "Ir": 135, "Ga": 171}, "debye_temperature_of_the_mean_frequency_K": 308, "widest_gap_cm-1": 0, "zero_point_energy_meV_per_atom": 29.8, "vibrational_free_energy_meV_per_atom": {"50 K": 30, "100 K": 26, "200 K": 8, "298 K": -21, "600 K": -154, "1000 K": -389}, "vibrational_entropy_J_per_K_mol_atoms": {"50 K": 2.3, "100 K": 10.2, "200 K": 23.8, "298 K": 33.0, "600 K": 50.0, "1000 K": 62.6}, "isochoric_heat_capacity_J_per_K_mol_atoms": {"50 K": 6.3, "100 K": 16.2, "200 K": 22.2, "298 K": 23.7, "600 K": 24.6, "1000 K": 24.8}, "isochoric_specific_heat_at_298_K_J_per_g_K": 0.175, "mean_on_site_force_constant_N_per_m": {"Hf": 258, "Ru": 212, "Ir": 221, "Ga": 125}, "rms_displacement_along_one_axis_at_298_K_Å": {"Hf": 0.052, "Ru": 0.054, "Ir": 0.054, "Ga": 0.067}, "rms_displacement_along_one_axis_at_0_K_Å": {"Hf": 0.027, "Ru": 0.031, "Ir": 0.027, "Ga": 0.039}}, "structure": {"cell": {"a": 6.254}, "sites": [["Hf", "4a", 0, 0, 0], ["Ru", "4c", 0.25, 0.25, 0.25], ["Ir", "4d", 0.75, 0.75, 0.75], ["Ga", "4b", 0.5, 0.5, 0.5]], "relaxed_in": "r²SCAN", "starting_structure": "a calculated one from the Open Quantum Materials Database"}, "ground_state": {"method": "r²SCAN", "program": "dft", "energy_above_hull_meV_per_atom": 0, "magnetic_order": "none"}, "notes_on_the_results": {"notes": ["The zone's boundary is listed only where a wave doubles the cell. The softest mode there has 46% of its kinetic energy on Ir and 44% on Hf, and moves the atoms mostly across the wavevector.", "The spectrum has no gap wider than 6 cm⁻¹.", "It's calculated as a metal, without LO–TO splitting, so if the real crystal has a gap, the top of each band of modes may be too low."]}, "run_times": {"this_property": ["r²SCAN single point (4 atoms, 14×14×14 k-mesh): 15 s on 4 vCPUs (AMD EPYC).", "r²SCAN single point, 11 runs: from 29 s (4 atoms, 14×14×14 k-mesh) to 78 s (8 atoms, 1,372 k-points) on 16 vCPUs (AMD EPYC), summing to 9.4 min.", "phonopy, phonon spectrum and thermal properties from given force constants (4 atoms): 2 s on 4 vCPUs (AMD EPYC).", "phonopy, phonon density of states from given force constants (4 atoms): 2 s on 4 vCPUs (AMD EPYC).", "phonopy, phonon dispersion from given force constants (4 atoms): 1 s on 4 vCPUs (AMD EPYC).", "Together these used 2.5 vCPU-hours."]}}